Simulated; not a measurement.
{"formula": "AlCrGeO6", "space_group": "P4_2nm", "property": "lattice thermal conductivity", "of": {"temperature_K": 300}, "method": {"name": "the phonons' Boltzmann equation with three-phonon, four-phonon and isotope scattering but none by electrons or spins, and wave-like tunnelling between branches, on forces from r²SCAN+U", "program": "The DFT code, phono3py 4.13 and FourPhonon 1.3, with our own scripts for the force constants", "known_error": "In our test of r²SCAN near 300 K on 44 crystals that are bonded in three dimensions, it lay typically 13% above single crystals' measured values and 50% above polycrystals', and one in ten was off by a factor of 2. None of those was a metal or a magnet, or held hydrogen."}, "notes": ["The conductivity is a mean over directions, for the perfect lattice as it is at 0 K, whether or not that survives to this temperature.", "The force constants were fitted to the forces in 78 randomly displaced supercells, without the long-range forces of Born charges, which need a gap.", "The forces are those of the ferromagnetic state that was calculated, at 0 K. Heat that the spins carry is left out, and so is their scattering of phonons. That scattering would lower the lattice's part, above all where the spins are disordered.", "The strongest bonds set the cubic forces' share, which says little of a loosely held atom.", "The carriers' medians are weighted by the heat that each mode carries, and that of the free path needn't be the product of the other two. These medians follow whichever modes still carry the heat, so more scattering can raise them.", "Branches are counted from the lowest at each wavevector.", "The phonons' mesh has 405 wavevectors, and a listed mode's share of the heat is that of all its equivalent wavevectors together. The modes nearest Γ also stand for the longer waves that the mesh misses, so their shares, and those of the lowest frequencies, depend on the mesh.", "Tunnelling between branches is in the conductivity, and is left out of the shares of the heat and of the medians.", "The crystal is taken as perfectly ordered, and any mixing of its elements on one kind of site, as in a solid solution, would usually lower the conductivity, and greatly if their masses differ widely.", "The heat capacity and the diffusivity too are the vibrations' alone.", "The supercells' electrons are smeared by 0.2 eV, which weakens any anomaly that comes from the Fermi surface.", "Wavevectors q are in the reciprocal axes of the conventional cell.", "The remaining notes are on the crystal's structure and ground state.", "r²SCAN+U can choose the wrong magnetic order, or give one to a crystal that really has none."], "caution": "Some of these results are doubtful; see the notes after them.", "structure": {"cell": {"a": 4.382, "c": 8.584}, "sites": [["Al", "2a", 0, 0, 0], ["Cr", "2a", 0, 0, 0.3327], ["Ge", "2a", 0, 0, 0.6671], ["O", "4c", 0.1957, 0.1957, 0.1671], ["O", "4c", 0.195, 0.195, 0.4989], ["O", "4c", 0.1992, 0.1992, 0.8329]], "relaxed_in": "r²SCAN+U (U = 1 eV on Cr)", "starting_structure": "a calculated one from the Alexandria database"}, "values": {"conductivity_W_per_m_K": 16, "conductivity_by_axis_W_per_m_K": {"a": 14, "b": 14, "c": 18}, "isotopically_pure_conductivity_W_per_m_K": 16, "conductivity_in_100_nm_grains_W_per_m_K": 9.2, "conductivity_by_axis_within_one_100_nm_grain_W_per_m_K": {"a": 8.9, "b": 8.9, "c": 9.7}, "frequency_below_which_heat_is_carried_in_100_nm_grains_cm-1": {"50%": 135, "90%": 340}, "percent_of_heat_by_the_lowest_three_branches_in_100_nm_grains": 59, "lattice_thermal_diffusivity_mm2_per_s": 5.0, "isochoric_heat_capacity_MJ_per_m3_K": 3.12, "heat_carriers": {"median_free_path_nm": 54, "median_speed_km_per_s": 5.0, "median_lifetime_ps": 9.5, "percent_of_heat_capacity_that_carries_half_the_heat": 0.68}, "frequency_below_which_heat_is_carried_cm-1": {"50%": 105, "90%": 279}, "percent_of_heat_by_frequency_cm-1": {"0 to 50": 13, "50 to 100": 33, "100 to 150": 25, "150 to 200": 13, "200 to 250": 4, "250 to 300": 3, "300 to 350": 3, "350 to 400": 2, "over 400": 3}, "percent_of_heat_by_branch": {"1": 28, "2": 20, "3": 25, "4": 3, "5": 7, "6": 2, "7 to 54": 14}, "modes_that_carry_the_most_heat": [{"branch": 3, "at": "q = (1/9, 0, 1/5)", "equivalent_wavevectors": 8, "frequency_cm-1": 106, "speed_km_per_s": 9.0, "lifetime_ps": 16, "percent_of_heat": 6.8}, {"branch": 3, "at": "q = (0, 0, 1/5)", "equivalent_wavevectors": 2, "frequency_cm-1": 79, "speed_km_per_s": 10.0, "lifetime_ps": 47, "percent_of_heat": 6.5}, {"branch": 1, "at": "q = (1/9, 0, 0)", "equivalent_wavevectors": 4, "frequency_cm-1": 46, "speed_km_per_s": 5.3, "lifetime_ps": 68, "percent_of_heat": 6.0}, {"branch": 3, "at": "q = (1/9, 0, 0)", "equivalent_wavevectors": 4, "frequency_cm-1": 67, "speed_km_per_s": 7.7, "lifetime_ps": 20, "percent_of_heat": 3.7}, {"branch": 1, "at": "q = (1/9, 0, 1/5)", "equivalent_wavevectors": 8, "frequency_cm-1": 57, "speed_km_per_s": 4.8, "lifetime_ps": 23, "percent_of_heat": 2.7}, {"branch": 1, "at": "q = (1/9, 1/9, 1/5)", "equivalent_wavevectors": 8, "frequency_cm-1": 59, "speed_km_per_s": 4.3, "lifetime_ps": 32, "percent_of_heat": 2.7}, {"branch": 1, "at": "q = (1/9, 1/9, 0)", "equivalent_wavevectors": 4, "frequency_cm-1": 42, "speed_km_per_s": 3.4, "lifetime_ps": 83, "percent_of_heat": 2.6}, {"branch": 1, "at": "q = (0, 0, 1/5)", "equivalent_wavevectors": 2, "frequency_cm-1": 43, "speed_km_per_s": 5.4, "lifetime_ps": 59, "percent_of_heat": 2.4}], "heat_capacity_weighted_anharmonic_linewidth_percent_of_frequency": 1.3, "cubic_forces_at_classical_thermal_displacements_percent_of_harmonic": 14, "four_phonon_percent_of_heat_carrying_phonons_scattering": 3, "tunnelling_percent_of_conductivity": 3}, "ground_state": {"method": "r²SCAN+U", "program": "dft", "energy_above_hull_meV_per_atom": 76, "magnetic_order": "ferromagnetic"}, "notes_on_the_results": {"notes": ["In r²SCAN+U the crystal has no gap, or one of under 0.1 eV. Heat that electrons carry, which is most of a good metal's, is left out, and so is their scattering of phonons. In our test, InAs, InSb and black phosphorus, whose calculated gaps are under 0.1 eV, came within 13% of their measured conductivities. Cu, TiC and θ-TaN came within 15% of the lattice's part in published calculations that have that scattering, but W was 4 times as high. Al was about 2 to 3.5 times as high as published even without it. TiN, HfN, TaC and NbC, which were checked for their high values, were 4 to 9 times as high as published lattice parts.", "The conductivity would be 3% higher without four-phonon scattering, and 1% higher in the relaxation-time approximation.", "Our own correction for the longest sound waves, which phono3py's mesh samples poorly, gives 17% of the conductivity.", "The grains' walls are taken to scatter every phonon. The conductivity in grains includes 0.53 W/(m K) of tunnelling, which was calculated again with the walls' scattering added to the modes' widths. The values by axis within one grain include tunnelling.", "Tunnelling isn't calculated again for the mean values without four-phonon scattering and with one isotope of each element, but is held at 0.52 W/(m K).", "By the fitted force constants, the lowest optical mode at Γ is 142 cm⁻¹, moving the atoms mostly perpendicular to c, with 58% of its kinetic energy on Ge and 35% on Cr; and the lowest mode of the waves that double the cell, at Z, is 99 cm⁻¹, moving the atoms mostly perpendicular to c, with 39% of its kinetic energy on Ge, 27% on Cr and 25% on O. A mode can be low because its atoms are heavy, so these shares needn't show which atom is held most loosely.", "A separate calculation of its harmonic spectrum, by frozen waves, found no imaginary mode at its own wavevectors.", "The remaining notes are on the crystal's structure and ground state.", "The crystal comes out as a metal with its U, which suits insulators: a U favours moments, and an order of charges or orbitals that would open a gap can be missed."]}, "run_times": {"this_property": ["Drawing of randomly displaced supercells: 3 s on 4 vCPUs (AMD EPYC).", "r²SCAN+U single point, 82 runs (spin-polarised): from 65 s (54 atoms, 36 k-points) to 7.1 min (90 atoms, 3×3×3 k-mesh) on 16 vCPUs (Intel Xeon), summing to 3.8 h.", "phono3py and FourPhonon, phonon Boltzmann transport with three-phonon scattering and randomly sampled four-phonon processes, after a fit of force constants to given forces (18 atoms, 405 three-phonon q-points): 3.1 min on 16 vCPUs (Intel Xeon).", "Together these used 62 vCPU-hours."]}}